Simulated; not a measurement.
{"film": "amorphous In–Ga oxide (In:Ga = 3:1)", "defect": "one F in place of an O", "series": "F atoms in place of O in amorphous In–Ga oxide (In:Ga = 3:1), from site to site", "method": "Plane-wave PAW DFT in our DFT code, at the one k-point (¼, ¼, ¼) and at the film's own fixed lattice. r²SCAN found the structures, with the middle of a smooth cutoff at 330 eV in the searches and then at 540 eV. HSE06, DD-PBE0 and HISS are single points at those structures, at 510 eV. DD-PBE0 has 1/ε∞ = 0.255 of exact exchange, by the film's calculated ε∞, and HISS is a double range-separated hybrid. An even number of electrons was relaxed without spin, and then tested for a lower magnetic state in r²SCAN, but not in the hybrids. \"HSE06, relaxed\" is no single point, but has each structure converged again in HSE06. At each charge DFT relaxed starting structures about the site. Where a first round of those gave a form of the wanted sort, with an even number of electrons, a learned potential proposed more. The lowest form of that sort was taken, which needn't be the lowest in the cell. Where hops were searched, it then settled, step by step, into any lower minimum that it reaches with its charge kept, either over less than 0.2 eV or, if that minimum is no hop away, by a way no higher than its lowest hop. The film wasn't annealed about it. At +1 it's the ion F⁻ at the chosen O's site, or within 2.5 Å of it. At −1, r²SCAN searched for a form that traps two further electrons on metals, of which one lies within 4.2 Å of that site or of the ion. Where there is none, or the level (+1/−1) lies over the conduction edge, it's a shallow donor as far as this search shows, and any such trap is at most metastable. Its starts had the ion at or beside its site, so that form and level are for an ion that has had no time to diffuse away. Parting into a neutral vacancy and a distant ion is often lower, and is estimated apart, where both were calculated. That adds the vacancy's formation energy to that of the added ion that is its cell's lowest in r²SCAN, with no interaction or barrier. Charge 0 wasn't searched, since all three traps of one electron that we tested gave it to the band in a larger cell. A formation energy has the Fermi level at the same method's conduction edge, counts F from ½F₂ and O from ½O₂ at rest, and has Kumagai and Oba's correction for a charge's images. A level (q/q′) is the Fermi level at which those charges' lowest forms tie. Unless they say otherwise, levels are counted from the same method's conduction edge in the perfect cell, with its atoms at rest, so a positive one is in the band. The valence edge is that cell's highest filled level, and a level under it means that the holes would rather be in the band. Two charges' forms may lie at different places, and what is calculated from both then includes the energy of that move. The edges are from a 2×2×2 mesh through Γ. Electrons that spread over more than a quarter of the atoms are the band's, and give no value. Atoms' charges and spins, lengths and harmonic wavenumbers are r²SCAN's, the last with all but the defect's own atoms held. A free energy adds the ideal gases, those atoms' modes and an O₂'s spin states, less the chosen O's three modes for each O of the film that those atoms include or replace, and no other change in the film's vibrations or edges. To see whether the glass itself had relaxed, each of r²SCAN's forms was undone and relaxed, which can miss a gain. A form one hop away wasn't, and may include one. It's the end of a hop that was recorded, and others may end lower. In, Ga and Zn count as bonded to O, F or N within 2.65, 2.35 and 2.5 Å, and to Cl within 0.35 more. Two anions are bonded within 2.1 Å, or 2.3 with Cl. A metal's count of O leaves out an added O₂. Its bond to O is broken or made if it passes that length by 0.15 Å on both sides. Coordinates are in Å from the middle of the defect's anions, or from the O that has most of a lone hole, as are a form's distances to the chosen site and to other forms. The film's change leaves out any atom that is added or taken out, with its bonds.", "film's_making": "The film is modelled by 8 cubic, periodic and stoichiometric cells of 180 atoms, with no surface and no hydrogen of their own. A learned potential cooled each from a melt, at 10 K/ps from 1,900 to 700 K, at no pressure. r²SCAN relaxed the cells to zero pressure, though a cube keeps a shear stress of about 1 GPa, and aged them: it put a vacancy (neutral, and +2) or a proton at each O, or a hydride beside each metal atom, relaxed, undid that and relaxed again, and kept any form that was over 0.04 eV lower with no O–O or metal–metal bond. A wider search can still find lower ones. A sputtered or ALD film isn't made so, and its structure may differ.", "known_errors": "At 30 sites of ten such defects in three compositions, r²SCAN's search was repeated with up to twice the starts and other random shakes. Of their 55 forms, 51 kept their energy within 0.05 eV. The other four differed by 0.3 to 0.5 eV (20 to 35% of r²SCAN's mean gap), two each way, so a search can miss a lower form. The two that fell were among the five traps beside F or Cl, so the level (+1/−1) may well be too high, there by 0.15 eV. In cells four times as large, relaxed again in r²SCAN at the lower cutoff and with no new search, 55 formation energies moved by 0.13 eV, and 39 levels by 0.12 (root mean squares; both about 9% of that gap). Those of charged added O, of two holes and of two trapped electrons moved by up to 0.5. At the same structures, 16 r²SCAN levels differed in VASP by 0.04 eV, and 47 formation energies by 0.08 (root mean squares; 3 and 6% of that gap). From each method's conduction edge, 27 two-electron levels of added O, and of N, F or Cl in an O's place, lay on average 0.60 eV higher in r²SCAN than in the RPA with G₀W₀'s edge, and 0.42 higher in HSE06 (20 and 14% of G₀W₀'s gap). DD-PBE0's and HISS's differed from the RPA's by 2 and 4% of it (root mean squares).", "lab_check": "No energy or level of this defect in an amorphous film was compared with a measurement, so those and their trends with composition are unchecked. In crystals, the enthalpies of making ZnF₂ and GaF₃ from their metals' oxides and F₂, with O₂ given off, were compared with measured ones, at 298 K and with r²SCAN's harmonic modes. HSE06's were 2.5% off (0.05 eV for each F; a root mean square), within our bar of 0.2 eV, r²SCAN's and DD-PBE0's 3%, and HISS's 6%. In crystalline In₂O₃ and ZnO, r²SCAN's search found no form that traps further electrons. That agrees with measured films of In₂O₃ and (Mg,Zn)O, in which F is a shallow donor, though most of their F gives no carrier. HSE06's gap of amorphous InGaZnO₄ is 21% under measured ones, and DD-PBE0's and HISS's are 8 to 9% over.", "cell": {"atoms": "In54 Ga18 O108", "side_Å": 13.28, "film's_density_g/cm³": 6.51}, "site": "cell 6, site 169 (In3), an O that was chosen at random, apart from its cell's others", "that_O_in_the_perfect_film": {"its_metals_(and_how_many_O_each_has)": "In at 2.14 Å (5 O), In at 2.19 Å (6 O), In at 2.28 Å (6 O)", "Bader_charge_e": -1.31, "electron's_potential_energy_over_the_mean_at_O_eV": 0.22, "atoms_within_3.5_Å_of_it_xyz": "O 0.00 0.00 0.00; In -0.36 1.00 1.86; In 2.15 -0.39 0.03; In -1.37 -1.61 -0.85; In 0.25 0.82 -2.53; O 1.97 -0.30 -2.05; O 1.60 -2.32 0.98; Ga 0.06 -2.20 2.05; O -1.49 -2.46 1.10; O 0.15 -0.66 3.06; O 0.37 -2.75 -1.46; O -2.37 1.32 1.60; O -1.25 -0.74 -2.84; O 2.74 1.68 0.05; O 0.60 2.81 1.45; O -3.36 -0.45 -0.61; O -1.55 1.98 -2.38; O 1.03 2.72 -1.93"}, "cell's_gap_eV": {"r²SCAN": 1.39, "HSE06": 2.37, "DD-PBE0": 3.1, "HISS": 3.29, "HSE06, relaxed": 2.41}, "calculated_static_permittivity_in_the_correction": 15.0, "charges": [{"charge": "+1", "starting_structures": "26", "it_is": "a fluoride ion", "its_anions": [{"atom": "F", "its_metals_(and_how_many_O_each_has)": "In at 2.21 Å (5 O), In at 2.27 Å (5 O)", "Bader_charge_e": -0.81}], "from_the_chosen_site_Å": 0.35, "film's_change": {"furthest_move": "O by 0.76 Å", "move_over_0.5_Å": "1 O", "bonds_broken": "1 Ga–O", "bonds_made": "1 In–O"}, "atoms_within_3.5_Å_xyz": "F 0.00 0.00 0.00; In 2.15 -0.45 -0.24; In -0.29 1.09 1.97; In -1.60 -1.87 -1.28; Ga -0.10 -2.25 1.70; O 1.46 -2.34 0.65; O -0.01 -0.80 2.82; O 1.81 -0.34 -2.30; O -2.34 1.18 1.39; O 0.33 2.83 1.02; O 2.59 1.62 -0.19; In 0.14 0.77 -2.97; O -1.63 -2.51 0.72; O 0.25 -2.81 -1.78; O 2.94 -0.26 1.83; Ga 1.50 3.10 -0.51", "its_own_atoms'_wavenumbers_cm⁻¹": [323, 208, 183], "formation_energy_eV": {"r²SCAN": -1.74, "HSE06": -1.61, "DD-PBE0": -1.3, "HISS": -1.32, "HSE06, relaxed": -1.58}, "of_which_the_images'_correction_in_r²SCAN_eV": 0.08, "to_add_for_a_free_energy_eV": {"against": "1 bar of F₂ and 0.2 bar of O₂", "100 °C": -0.06, "400 °C": -0.12}}, {"charge": "−1", "starting_structures": "46, of which 45 shared their charge with a band, or had no bond to hold it", "it_is": "a fluoride ion, with two electrons trapped near it", "its_anions": [{"atom": "F", "its_metals_(and_how_many_O_each_has)": "In at 2.17 Å (2 O), In at 2.28 Å (5 O), In at 2.33 Å (5 O)", "Bader_charge_e": -0.82}], "trapped_electrons": {"of_the_highest_filled_level": "In with 2 O has 26% (and gains 0.78 e)"}, "from_the_chosen_site_Å": 0.46, "film's_change": {"furthest_move": "In by 1.44 Å", "move_over_0.5_Å": "1 In and 1 O", "bonds_broken": "2 In–O"}, "atoms_within_3.5_Å_xyz": "F 0.00 0.00 0.00; In -0.77 1.99 0.37; In 2.27 0.06 -0.11; In -1.48 -1.40 -1.13; Ga 0.05 -1.65 1.88; O 1.61 -1.85 0.81; O -1.50 -2.07 0.89; O 1.88 0.18 -2.16; O 0.36 -2.35 -1.66; O 0.23 -0.21 2.98; In 0.22 1.33 -2.85; O -1.29 -0.27 -2.98; O -3.33 -0.04 -0.78; O -2.44 1.80 1.61; O 2.70 2.14 -0.16", "its_own_atoms'_wavenumbers_cm⁻¹": [346, 253, 157], "trapped_electrons'_Kohn–Sham_level_from_the_conduction_edge_eV": {"r²SCAN": 0.24, "HSE06": -0.09, "DD-PBE0": -0.71, "HISS": -0.36, "HSE06, relaxed": -0.39}, "formation_energy_eV": {"r²SCAN": 1.84, "HSE06": 1.76, "DD-PBE0": 1.48, "HISS": 1.77, "HSE06, relaxed": 1.7}, "of_which_the_images'_correction_in_r²SCAN_eV": 0.07, "to_add_for_a_free_energy_eV": {"against": "1 bar of F₂ and 0.2 bar of O₂", "100 °C": -0.06}}], "between_the_charges'_forms_in_r²SCAN_Å": {"+1 and −1": 0.6}, "levels_from_the_conduction_edge_eV": {"(+1/−1)": {"r²SCAN": 1.79, "HSE06": 1.69, "DD-PBE0": 1.39, "HISS": 1.54, "HSE06, relaxed": 1.64}}, "stablest_of_these_charges_at_the_conduction_edge,_before_any_hop": {"r²SCAN": "+1", "HSE06": "+1", "DD-PBE0": "+1", "HISS": "+1", "HSE06, relaxed": "+1"}, "those_methods_agree_on_it": true, "formation_energy_of_this_site's_bare_vacancy,_before_any_settling_elsewhere,_by_charge_eV": {"+2": {"r²SCAN": 2.91, "HSE06": 2.95, "DD-PBE0": 3.61, "HISS": 3.95, "HSE06, relaxed": 3.01}, "0": {"r²SCAN": 3.58, "HSE06": 3.26, "DD-PBE0": 3.29, "HISS": 3.64, "HSE06, relaxed": 3.26}}, "energy_of_filling_it_from_½F₂,_with_electrons_at_the_conduction_edge_eV": {"from charge 0 to +1": {"r²SCAN": -5.32, "HSE06": -4.88, "DD-PBE0": -4.59, "HISS": -4.96, "HSE06, relaxed": -4.84}, "from charge +2 to +1": {"r²SCAN": -4.65, "HSE06": -4.56, "DD-PBE0": -4.91, "HISS": -5.27, "HSE06, relaxed": -4.59}}, "if_it_parts_into_that_vacancy_and_a_distant_ion": {"added_ions_compared_in_this_cell": 2, "formation_energy_of_the_lowest_at_−1_eV": {"r²SCAN": -3.03, "HSE06": -2.94, "DD-PBE0": -3.28, "HISS": -3.63, "HSE06, relaxed": -2.97}, "its_sum_with_the_neutral_vacancy's_eV": {"r²SCAN": 0.55, "HSE06": 0.33, "DD-PBE0": 0.01, "HISS": 0.01, "HSE06, relaxed": 0.29}, "that_sum_over_the_searched_form_at_−1_eV": {"r²SCAN": -1.29, "HSE06": -1.43, "DD-PBE0": -1.47, "HISS": -1.75, "HSE06, relaxed": -1.41}, "level_(+1/−1)_with_that_sum,_from_the_conduction_edge_eV": {"r²SCAN": 1.15, "HSE06": 0.97, "DD-PBE0": 0.65, "HISS": 0.67, "HSE06, relaxed": 0.93}}, "notes": ["At charge −1, in r²SCAN and HSE06, the highest filled level lies over the conduction edge or within 0.3 eV of it, so in a larger cell the band may take its electrons.", "In r²SCAN, HSE06, DD-PBE0, HISS and relaxed HSE06 it's a shallow donor here, unless the ion can leave its site behind, and this form at −1 is at most metastable."], "note_on_the_runs": "A run of rough relaxations has up to four, with the time of all and the steps of the longest.", "run_times": ["rough r²SCAN relaxations of a search, in our DFT code, 24 runs (180 atoms): 158 to 1,338 s each on 4 vCPUs (AMD EPYC, Intel Xeon).", "relaxations with a learned potential, and not DFT (180 atoms): 8 s on one shared H100.", "r²SCAN relaxation and single point, in our DFT code, 3 runs (180 atoms): 277 to 334 s each on 8 vCPUs (AMD EPYC).", "single points in HSE06, DD-PBE0, HISS, with the search for lower states, in our DFT code, 2 runs (180 atoms): 49 to 71 s each on one H100.", "HSE06 relaxation and single point, in our DFT code, 2 runs (180 atoms): 25 to 31 s each on one H100.", "r²SCAN force constants by finite differences, in our DFT code, 3 runs (180 atoms): 288 to 997 s each on 8 vCPUs (AMD EPYC, Intel Xeon).", "the molecule F₂ in each method, with its modes, in our DFT code (2 atoms): 210 s on 8 vCPUs (AMD EPYC 9755).", "the molecule O₂ in each method, in our DFT code (2 atoms): 43 s on one H200.", "rough r²SCAN relaxations of a search, in our DFT code (180 atoms): 71 s on 8 vCPUs (AMD EPYC).", "single points in HSE06, DD-PBE0, HISS, with the search for lower states, in our DFT code (180 atoms): 37 s on one H200.", "HSE06 relaxation and single point, in our DFT code (180 atoms): 20 s on one H200.", "single points in r²SCAN, HSE06, DD-PBE0, HISS, with the search for lower states, in our DFT code (180 atoms): 144 s on one H200.", "single points in HSE06, with the search for lower states, in our DFT code (180 atoms): 40 s on one H200."]}